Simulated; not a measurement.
{"formula": "Cs3NaTc2O8", "space_group": "C2/m", "property": "electric field gradients and quadrupole couplings", "method": {"name": "r²SCAN", "program": "dft", "known_error": "In our tests on 74 crystals, none a known magnet or with a U, 83 quadrupole couplings lay typically 10% from the measured ones, but small ones can be far off, and in four salts with nearly degenerate d orbitals Fe's Mössbauer splittings were mostly 1.6 to 3 times too large."}, "notes": ["The gradients are for atoms at rest. Vzz is the tensor's principal value of largest size. A coupling is the size of eQVzz/h, for the isotope's tabulated quadrupole moment Q (Stone, IAEA, INDC(NDS)-0833, 2021). A site's number counts its element's sites in the structure's order.", "The gradients are those of the magnetic state, whose order, uneven filling of the orbitals or slight distortion can give a site a gradient or an asymmetry that the structure's symmetry forbids. Where it makes a site's atoms differ, the largest is given. An NQR line leaves out the hyperfine field of that order, which would split it.", "The remaining notes are on the crystal's structure and ground state.", "r²SCAN can choose the wrong magnetic order, or give one to a crystal that really has none."], "caution": "Some of these results are doubtful; see the notes after them.", "structure": {"cell": {"a": 10.917, "b": 6.284, "c": 8.249, "beta": 91.29}, "sites": [["Cs", "2a", 0, 0, 0], ["Cs", "4i", 0.3369, 0, 0.6675], ["Na", "2c", 0, 0, 0.5], ["Tc", "4i", 0.332, 0, 0.2334], ["O", "4i", 0.1833, 0, 0.3162], ["O", "4i", 0.3434, 0, 0.0227], ["O", "8j", 0.0961, 0.2646, 0.6912]], "relaxed_in": "r²SCAN", "starting_structure": "a calculated one from the Alexandria database"}, "values": {"sites": {"Cs1": {"Vzz_1e21_V_per_m2": -8.34, "asymmetry": 0.08, "isotope": "133Cs", "quadrupole_coupling_size_MHz": 0.692, "highest_NQR_line_MHz": 0.148}, "Cs2": {"Vzz_1e21_V_per_m2": -2.68, "asymmetry": 0.94, "isotope": "133Cs", "quadrupole_coupling_size_MHz": 0.223, "highest_NQR_line_MHz": 0.043}, "Na": {"Vzz_1e21_V_per_m2": -0.36, "asymmetry": 0.28, "Vzz_axis": "at 44° to its shortest bond (to O)", "isotope": "23Na", "quadrupole_coupling_size_MHz": 0.901, "highest_NQR_line_MHz": 0.457}, "Tc": {"Vzz_1e21_V_per_m2": -10.9, "asymmetry": 0.11, "isotope": "99Tc", "quadrupole_coupling_size_MHz": 34.1, "highest_NQR_line_MHz": 5.67}, "O1": {"Vzz_1e21_V_per_m2": -5.54, "asymmetry": 0.7, "isotope": "17O", "quadrupole_coupling_size_MHz": 3.43, "highest_NQR_line_MHz": 0.954}, "O2": {"Vzz_1e21_V_per_m2": -4.93, "asymmetry": 0.66, "isotope": "17O", "quadrupole_coupling_size_MHz": 3.05, "highest_NQR_line_MHz": 0.855}, "O3": {"Vzz_1e21_V_per_m2": -5.55, "asymmetry": 0.98, "isotope": "17O", "quadrupole_coupling_size_MHz": 3.43, "highest_NQR_line_MHz": 0.912}}}, "ground_state": {"method": "r²SCAN", "program": "dft", "energy_above_hull_meV_per_atom": 14, "magnetic_order": "antiferromagnetic"}, "notes_on_the_results": {"notes": ["Where the asymmetry is near 1, Vzz's sign and axis say little.", "The remaining notes are on the crystal's structure and ground state.", "The crystal's relaxation began in space group P-3m1 with 14 atoms in the primitive cell, and didn't keep that symmetry.", "Without a U, the gap in r²SCAN of a compound with moments on an open d shell can be several times too narrow."]}, "run_times": {"this_property": ["r²SCAN single point with electric field gradients (14 atoms, 144 k-points, spin-polarised): 41 s on 16 vCPUs (Intel Xeon)."]}}